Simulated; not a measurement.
{"formula": "Y2Pt3Zn", "space_group": "Fmmm", "property": "Bader charges", "method": {"name": "r²SCAN, with Bader's analysis of the density", "program": "our DFT code", "known_error": "In our tests on over 100 crystals, our DFT code's and VASP's mean charges of an element differed by 0.01 e in the median, and by about 0.3 e at most, in perchlorates, where our DFT code's match a calculation with all the electrons."}, "notes": ["Sites are numbered by element in the order of the structure's list, and are given only where an element's atoms differ by 0.05 e or more.", "A Bader charge is not an oxidation state: in a salt it's usually smaller, and in an alloy it also counts how the atoms share the space.", "Our own script averages the atoms' charges, and gives any maximum of the density on a bond between two like atoms of a non-metal or metalloid to those atoms.", "Electrons between the atoms, as in an electride, count as an atom's unless the density has a maximum there.", "The values leave out spin–orbit coupling."], "values": {"mean_charges_e": {"Y": 1.84, "Pt": -1.26, "Zn": 0.08}, "charges_of_unlike_sites_e": {"Pt1": -1.32, "Pt2": -1.22}, "mean_basin_volumes_Å3": {"Y": 14.7, "Pt": 25.4, "Zn": 15.2}}, "structure": {"cell": {"a": 7.177, "b": 8.528, "c": 15.791}, "sites": [["Y", "8f", 0.25, 0.25, 0.25], ["Y", "8g", 0.2493, 0, 0], ["Pt", "8i", 0, 0, 0.1786], ["Pt", "16m", 0, 0.2553, 0.0835], ["Zn", "8i", 0, 0, 0.3347]], "relaxed_in": "r²SCAN", "starting_structure": "a guess, made by putting other elements into a known structure and scaling its cell"}, "ground_state": {"method": "r²SCAN", "program": "our DFT code", "energy_above_hull_meV_per_atom": 120, "magnetic_order": "none"}, "notes_on_the_results": {"notes": ["The remaining notes are on the crystal's structure and ground state.", "Another structure of this formula, one from Alexandria in space group P6_3/mmc, lies 82 meV per atom below the crystal."]}, "run_times": {"this_property": ["Our DFT code, r²SCAN single point with Bader charges (12 atoms, 384 k-points): 16 s on 16 vCPUs (Intel Xeon)."]}}